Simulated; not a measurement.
{"formula": "TlU2Se6", "space_group": "Immm", "property": "a calculation that gave no result", "of": {"calculation": "small strains"}, "method": {"name": "small strains, for the crystal as relaxed in r²SCAN+rVV10", "program": "The DFT code for the ground state"}, "notes": ["The remaining notes are on the crystal's structure and ground state.", "A partly filled 5f shell has several states in r²SCAN, and a calculation can end in one that is up to 0.1 eV per atom above the lowest, with another gap and another ranking of the magnetic orders.", "The ground state's moments on uranium are the spins alone, without the orbital moments that spin–orbit coupling brings. The real moments on uranium, and their order, may be quite different, or they may vanish.", "r²SCAN puts the filled 5f levels of uranium too high and the empty ones too low, which can close a gap.", "r²SCAN+rVV10 can give a metal moments that are too large, or that the real one lacks, and can choose the wrong order."], "caution": "The crystal's structure or ground state is in some doubt; see the notes after the results.", "structure": {"cell": {"a": 4.06, "b": 5.513, "c": 21.764}, "sites": [["Tl", "2a", 0, 0, 0], ["U", "4j", 0.5, 0, 0.3217], ["Se", "4i", 0, 0, 0.2278], ["Se", "8l", 0, 0.2459, 0.396]], "relaxed_in": "r²SCAN+rVV10", "starting_structure": "a calculated one from the Materials Project"}, "ground_state": {"method": "r²SCAN+rVV10", "program": "dft", "energy_above_hull_meV_per_atom": 0, "magnetic_order": "antiferromagnetic", "kind_of_order_is_decided_in_this_method": false}, "notes_on_the_results": {"notes": ["A strained cell's electrons did not reach self-consistency.", "The remaining notes are on the crystal's structure and ground state.", "The magnetic order is undecided, since the lowest states are too close to rank with confidence.", "Spin–orbit coupling takes the ground state's density of states at the Fermi level from 0.14 to 0.21 per eV per atom."]}, "run_times": {"this_calculation": ["r²SCAN+rVV10 relaxation in a fixed cell for the elastic constants, 2 runs (18 atoms, 420 k-points, spin-polarised, 6 steps): 20 to 24 min each on 16 vCPUs (AMD EPYC).", "r²SCAN+rVV10 relaxation in a fixed cell for the elastic constants, with its SCF unconverged, 4 runs (18 atoms, 420 k-points, spin-polarised): from 18 min to 46 min (1 step) on 16 vCPUs (AMD EPYC), summing to 2.1 h.", "Together these used 46 vCPU-hours."]}}